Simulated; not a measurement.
{"formula": "Ti4BTe2", "space_group": "I4/m", "property": "magnetic moments under pressure", "method": {"name": "r²SCAN, from cells of slightly less and more volume with the shape and atoms relaxed, at 0 K", "program": "dft", "known_error": "In our tests of r²SCAN on three strongly magnetic metals, the net moment's fall with pressure was within 12% of the measured one in two of them, but three times too small in YFe₂, and in 29 crystals whose d ln m/d ln V was 1 or more, another meta-GGA found no magnetic order in half, and typically differed by a factor of two in the rest."}, "notes": ["The values leave out spin–orbit coupling.", "The remaining notes are on the crystal's structure and ground state.", "r²SCAN can give a metal moments that are too large, or that the real one lacks, and can choose the wrong order."], "values": {"log_moment_slope_with_log_volume": 2.36, "hydrostatic_bulk_modulus_GPa": 79.9}, "structure": {"cell": {"a": 10.196, "c": 4.788}, "sites": [["Ti", "8h", 0.0717, 0.1781, 0], ["Ti", "8h", 0.3071, 0.419, 0], ["B", "4e", 0, 0, 0.3075], ["Te", "8h", 0.1454, 0.6451, 0]], "relaxed_in": "r²SCAN", "starting_structure": "a guess, made by putting other elements into another crystal's structure, and relaxing or resizing it with learned potentials"}, "ground_state": {"method": "r²SCAN", "program": "dft", "energy_above_hull_meV_per_atom": 51, "magnetic_order": "antiferromagnetic"}, "notes_on_the_results": {"notes": ["With 2% less and more volume (steps of 0.02 in ln V), and the shape and atoms relaxed, in the same magnetic order, the pressure changes by +1.69 and −1.51 GPa, which is a bulk modulus of 79.9 GPa. Each 1% of volume changes a by 0.38% and c by 0.25%.", "The integral of the spin density's size, which is 0.31 μB per atom, changes by −4.79% when squeezed and by +4.67% when stretched, so d ln m/d ln V is 2.36."]}, "run_times": {"this_property": ["r²SCAN relaxation in a fixed cell, 5 runs (28 atoms, 192 k-points, spin-polarised): from 38 s (1 step) to 2.0 min (3 steps) on 16 vCPUs, summing to 7.3 min."]}}